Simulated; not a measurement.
{"formula": "CaCuF5", "space_group": "C2/c", "property": "magnetic ordering temperature, exchange couplings and magnons", "method": {"name": "r²SCAN fit to collinear orders' energies, with a classical Monte Carlo", "program": "The DFT code and UppASD 6.0.2", "known_error": "Our tests had too few crystals with such spins to give its error."}, "notes": ["The couplings are from the energies of collinear orders, with the relaxed crystal held. 17 runs were made, in cells of up to 28 atoms. The k-meshes have 30 to 60 points.", "The Curie–Weiss temperature is much rougher than an ordering temperature, and can have the wrong sign where couplings compete.", "With the same couplings, quantum spins S would have mean-field and Curie–Weiss temperatures (S + 1)/S times as large as these classical ones.", "The remaining notes are on the crystal's structure and ground state.", "r²SCAN can choose the wrong magnetic order, or give one to a crystal that really has none."], "caution": "Some of these results are doubtful; see the notes after them.", "structure": {"cell": {"a": 8.902, "b": 6.374, "c": 7.491, "beta": 114.98}, "sites": [["Ca", "4e", 0, 0.454, 0.25], ["Cu", "4a", 0, 0, 0], ["F", "4e", 0, 0.0663, 0.25], ["F", "8f", 0.0132, 0.293, 0.9747], ["F", "8f", 0.2278, 0.0221, 0.6173]], "relaxed_in": "r²SCAN", "starting_structure": "a calculated one from the Alexandria database"}, "values": {"neel_temperature_K": null}, "ground_state": {"method": "r²SCAN", "program": "dft", "energy_above_hull_meV_per_atom": 9, "magnetic_order": "antiferromagnetic"}, "notes_on_the_results": {"notes": ["This fit gave KCuF₃ five times its measured temperature, so with spins on Cu none of the figures below is given as a value.", "They are fitted to E = −Σ J e·e over pairs of unit vectors, so a positive J favours parallel spins. There are 7 couplings, out to 7.5 Å, which take in those of longer bonds. Of the couplings, 3 are too small to tell from none, and taken as none. The fit misses the energies by 0.04 meV per spin, where those energies span 120 meV per spin. The spins are Cu 2.0 μB, by the orders' net moments.", "The chief couplings in meV, each with the first atom's number of such neighbours and how their spins lie: Cu–Cu −56.1 (2 at 3.75 Å, opposed), −1.8 (2 at 6.37 Å, opposed), −0.44 (4 at 7.39 Å, parallel), −2.2 (2 at 7.49 Å, parallel).", "All of one atom's couplings add up to: Cu +110 meV. In such a sum each counts as positive where it favours this order. In the model, parallel spins lie 116 meV per spin above this order, with the structure held.", "In the model this order is stable against every small turn, so no spiral, canting or other order lies lower.", "In a classical Monte Carlo (UppASD) it orders at 52 K, against 424 K in mean field. In one direction its order has next to no stiffness, since its layers or chains are hardly coupled or since couplings cancel, and a lone layer or chain of such spins never quite orders. So the Monte Carlo's figure is only an estimate: the temperature at which the order spreads across the finite sample that was simulated, or across one of its layers. Whether and where the real crystal orders would depend on its anisotropy and on quantum fluctuations, which are left out. The Curie–Weiss temperature is −472 K.", "Magnons, by UppASD's linear spin-wave theory without anisotropy: their band is 105 meV wide, and long waves travel at 59 km/s in the fastest direction. The long waves' speed in the slowest direction couldn't be settled.", "The remaining notes are on the crystal's structure and ground state.", "The crystal's relaxation began in space group P-1 with 14 atoms in the primitive cell, and ended within 0.03 Å of the higher symmetry of space group C2/c.", "Without a U, the gap in r²SCAN of a compound with moments on an open d shell can be several times too narrow."]}, "run_times": {"this_property": ["r²SCAN single point, 17 runs (spin-polarised): from 10 s (14 atoms, 60 k-points) to 22 s (28 atoms, 32 k-points) on 16 vCPUs (AMD EPYC), summing to 4.0 min.", "UppASD, classical Heisenberg Monte Carlo temperature scan with the model's ground state and spin waves (4 spins and 20 couplings per cell, supercells of some thousands of spins): 14 s on 16 vCPUs (Intel Xeon).", "Together these used 68 vCPU-minutes."]}}